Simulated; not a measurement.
{"formula": "NiPt2Se6", "space_group": "C2/m", "property": "relaxed structure and formation energy", "method": {"name": "r²SCAN+rVV10", "program": "dft", "known_error": "On layered crystals in our tests, it missed measured formation enthalpies by 0.08 eV per atom and volumes by 1.9% on average. Its competing phases and elements may have used any of our builds. Put on one zero, their energies agreed within 0.13 meV per atom in nine of ten, but about one magnetic run in fifty ended in another state."}, "notes": ["A learned potential took the relaxation's first steps, and DFT finished it. No distortion of lower symmetry was looked for, except any that an order of spins or orbitals brings, so the crystal may be unstable against one.", "The values with spin–orbit coupling rest on a further run, with no atom moved. All the others leave it out.", "The hull is built from a list of measured and predicted phases of these elements, in the same method. Most of those were relaxed by a learned potential and then loosely by DFT, which in a few left the potential's cell as it was.", "In our tests the cohesive energies of 22 transition metals missed by 0.4 eV per atom on average, and a compound carries its elements' errors in proportion.", "A label such as Se1 counts that element's sites, in the structure's order.", "The formation energy is relative to ferromagnetic fcc Ni, fcc Pt and trigonal Se.", "Our list of phases has no other structure of this formula, so none was compared."], "caution": "Some of these results are doubtful; see the notes after them.", "structure": {"cell": {"a": 11.581, "b": 3.628, "c": 10.14, "beta": 113.79}, "sites": [["Ni", "2a", 0, 0, 0], ["Pt", "4i", 0.3363, 0, 0.6705], ["Se", "4i", 0.0031, 0, 0.237], ["Se", "4i", 0.3259, 0, 0.4181], ["Se", "4i", 0.3514, 0, 0.923]], "relaxed_in": "r²SCAN+rVV10", "before_relaxation": {"source": "a calculated one from the Alexandria database", "space_group": "C2/m", "cell": {"a": 12.856, "b": 3.69, "c": 10.678, "beta": 117.53}, "sites": [["Ni", "2a", 0, 0, 0], ["Pt", "4i", 0.3361, 0, 0.6704], ["Se", "4i", 0.0139, 0, 0.2329], ["Se", "4i", 0.3151, 0, 0.4222], ["Se", "4i", 0.362, 0, 0.9191]]}}, "values": {"formation_energy_eV_per_atom": -0.381, "energy_above_hull_meV_per_atom": 30, "cohesive_energy_eV_per_atom": 4.09, "band_gap_eV": 0.0, "states_at_fermi_level_per_eV_per_atom": 0.11, "unenhanced_sommerfeld_coefficient_mJ_per_K2_per_mol_of_atoms": 0.26, "density_g_per_cm3": 7.86, "volume_Å3_per_atom": 21.66, "magnetic_order": "none", "formation_energy_with_spin_orbit_eV_per_atom": -0.376, "band_gap_with_spin_orbit_eV": 0.0, "states_at_fermi_level_with_spin_orbit_per_eV_per_atom": 0.14, "dimensions_of_bonding": 2, "is_polar": false, "nearest_neighbours_Å": {"Ni–Se": 2.39, "Pt–Se": 2.49}, "neighbours": {"Ni": "6 Se (2 at 2.39 and 4 at 2.40 Å) [NiSe₆ octahedron, angles 82 to 98°]", "Pt": "6 Se (3 at 2.49, 2 at 2.50 and 1 at 2.51 Å) [PtSe₆ octahedron, angles 83 to 96°]", "Se1": "1 Ni at 2.39 Å and 2 Pt at 2.49 Å", "Se2": "3 Pt (2 at 2.50 and 1 at 2.51 Å)", "Se3": "2 Ni at 2.40 Å and 1 Pt at 2.49 Å"}, "shortest_distances_of_other_pairs_Å": {"Ni–Pt": 3.6, "Ni–Ni": 3.63, "Pt–Pt": 3.63}, "lowest_mixture_of_other_formulas": [{"formula": "PtSe2", "space_group": "P-3m1", "share_of_atoms": 0.667, "formation_energy_eV_per_atom": -0.443, "structure_is_from": "the Materials Project"}, {"formula": "NiSe2", "space_group": "Pa-3", "share_of_atoms": 0.333, "formation_energy_eV_per_atom": -0.346, "structure_is_from": "the Materials Project"}], "energy_above_that_mixture_meV_per_atom": 30}, "notes_on_the_results": {"notes": ["The states at the Fermi level are averaged over about 0.1 eV. Its bands overlap so little that this average may be what gives it most of them, so they and the Sommerfeld coefficient are only rough.", "Through its 6 Se, Ni shares edges with 2 Ni and 4 Pt. Through its 6 Se, Pt shares edges with 2 Ni and 4 Pt.", "The strongest bonds, judged by their lengths, form layers, and the shortest contact between those is Se–Se at 3.69 Å.", "No lower state came from starting with parallel or opposed spins.", "It has no gap, as the valence and conduction bands overlap, by at least 0.07 eV.", "With spin–orbit coupling it has no gap, as the valence and conduction bands overlap by at least 0.10 eV. Without it there is none, as they overlap by at least 0.07 eV. The two overlaps come from different k-points, so a change in them needn't all be the coupling's.", "Its bands, in r²SCAN+rVV10, touch or overlap only slightly, and that functional can close a real gap."]}, "run_times": {"relaxation_and_ground_state": ["The learned potential PET-OMat, first guess at the structure, which DFT may not use (9 atoms): 8 s on 4 vCPUs (Intel Xeon).", "r²SCAN+rVV10 single point, 4 runs (9 atoms): from 13 s (180 k-points, light settings) to 21 s (200 k-points, light settings) on 4 vCPUs (AMD EPYC), summing to 66 s.", "r²SCAN+rVV10 single point, 6 runs (spin-polarised, light settings): from 10 s (9 atoms, 180 k-points) to 23 s (18 atoms, 90 k-points) on 16 vCPUs (AMD EPYC), summing to 93 s.", "r²SCAN+rVV10 relaxation, 3 runs (9 atoms): from 17 s (540 k-points, 2 steps) to 18 s (200 k-points, 6 steps) on 16 vCPUs (AMD EPYC), summing to 53 s.", "r²SCAN+rVV10 single point with band energies, 3 runs (9 atoms, 288 k-points): from 7 s (bands at 38 k-points) to 23 s (bands at 315 k-points) on 16 vCPUs (AMD EPYC), summing to 41 s.", "r²SCAN+rVV10 single point with density of states (9 atoms, 135 k-points, 1,080-point k-mesh for the density of states): 10 s on 16 vCPUs (AMD EPYC).", "r²SCAN+rVV10+SOC single point with density of states (9 atoms, 135 k-points, 1,080-point k-mesh for the density of states): 61 s on 16 vCPUs (AMD EPYC).", "r²SCAN+rVV10+SOC single point with band energies (9 atoms, 135 k-points, bands at 14 k-points): 16 s on 16 vCPUs (AMD EPYC).", "Together these used 78 vCPU-minutes."]}}